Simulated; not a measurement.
{"formula": "ScVO4", "space_group": "I4_1/amd", "property": "thermal expansion", "method": {"name": "the quasi-harmonic approximation to first order (Grüneisen's relation), by finite displacements in r²SCAN", "program": "The DFT code for the forces and stresses, with our own scripts for the phonons and their sums", "known_error": "In our test of r²SCAN on 31 insulators without moments, mostly simple and all bonded in three dimensions, the mean coefficient near 300 K was typically 9% from the measured one, and nine in ten were within 20%, while the seven whose axes were compared, all uniaxial, were typically 1 × 10⁻⁶/K off along an axis and 4 at worst, which a crystal that expands more may exceed."}, "notes": ["The phonons are frozen waves at 3 special wavevectors, in supercells of up to 48 atoms, with the crystal pulled and pushed by up to 0.8%.", "The modes and the stiffness are kept as at 0 K, so above 300 K a real crystal's coefficient usually rises further than these do.", "The full quasi-harmonic approximation, which lets the crystal soften as it swells and here, as a simplification, takes each frequency as a straight line in the strain, tends to overshoot in insulators.", "The listed modes are at the volume of 0 K, and their Grüneisen parameters are for pressure from all sides. A single mode's is less sure than a group's, above all at a low frequency.", "Left out are defects, melting and other changes of phase, and any anharmonicity beyond the modes' shift with strain.", "A mean coefficient is over the directions, and at one temperature unless a range is named. The bulk moduli are Reuss's bound. Those at 0 and 300 K are the static lattice's at those temperatures' volumes, so they have only the softening that comes from swelling. The modes are grouped by frequency, and their Grüneisen parameters are weighted by heat capacity. Those, the thermal pressures and any compliances are at the volume of 0 K with zero-point motion, and the mean coefficient is the thermal pressure over three times the modulus there.", "Wavevectors q are in the reciprocal axes of the conventional cell.", "The remaining notes are on the crystal's structure and ground state.", "In our tests on thirteen oxides of pentavalent V, the gap in r²SCAN was from 13% narrower than the measured one to 30% wider, and more often wider."], "caution": "Some of these results are doubtful; see the notes after them.", "structure": {"origin_choice": 2, "cell": {"a": 6.781, "c": 6.116}, "sites": [["Sc", "4a", 0, 0.75, 0.125], ["V", "4b", 0, 0.25, 0.375], ["O", "16h", 0, 0.0571, 0.197]], "relaxed_in": "r²SCAN", "starting_structure": "a measured one from the Crystallography Open Database"}, "values": {"mean_linear_expansion_at_300_K_1e-6_per_K": 5.7, "expansion_by_axis_at_300_K_1e-6_per_K": {"a": 1.7, "b": 1.7, "c": 13.5}, "thermal_pressure_by_axis_at_300_K_MPa_per_K": {"a": 2.1, "b": 2.1, "c": 4.5}, "compliances_at_0_K_per_TPa": {"S11 + S12": 3.63, "S13": -1.3, "S33": 4.22}, "mean_linear_expansion_by_temperature_1e-6_per_K": {"100 K": 2.3, "200 K": 4.6, "300 K": 5.7, "400 K": 6.3, "500 K": 6.7, "700 K": 7.1, "1000 K": 7.4, "1300 K": null}, "mean_linear_expansion_from_300_to_1000_K_1e-6_per_K": 6.9, "fully_quasi_harmonic_expansion_at_300_K_1e-6_per_K": 5.9, "mean_gruneisen_parameter_at_300_K": 1.05, "mean_frequency_by_third_of_the_modes_cm-1": {"lowest": 164, "middle": 301, "highest": 726}, "gruneisen_parameter_by_third_of_the_modes": {"lowest": 0.8, "middle": 1.4, "highest": 0.9}, "part_of_mean_expansion_by_third_of_the_modes_1e-6_per_K": {"lowest": 2.0, "middle": 2.8, "highest": 0.9}, "thermal_pressure_at_300_K_MPa_per_K": 2.7, "zero_point_swelling_percent_of_volume": 0.65, "volume_at_300_K_Å3_per_atom": 11.83, "density_at_300_K_g_per_cm3": 3.74, "static_bulk_modulus_GPa": 164, "bulk_modulus_at_0_K_GPa": 160, "bulk_modulus_at_300_K_GPa": 158, "heat_capacity_at_constant_pressure_at_300_K_J_per_K_mol_atoms": 18.4, "specific_heat_at_300_K_J_per_g_K": 0.692, "calculated_wavevectors": [{"at": "q = (1/2, 0, 0)", "percent_of_zone": 50.0, "modes_as_cm-1_and_gruneisen_parameter": [[69, -1.0], [81, 1.0], [120, 1.6], [148, 2.3], [162, -1.8], [174, 2.69], [177, 0.48], [183, -0.25], [193, 2.36], [195, -0.39], [210, 2.29], [223, -0.42], [232, 2.36], [251, 2.9], [257, 1.51], [261, 3.57], [276, 1.1], [278, -0.61], [302, 3.31], [310, 0.38], [336, 0.38], [344, 0.49], [344, 1.06], [388, 0.66], [394, 0.33], [427, 0.76], [467, 1.04], [500, 0.91], [778, 1.1], [805, 1.06], [837, 1.06], [863, 0.96], [886, 1.01], [914, 1.02], [922, 0.99], [946, 1.0]]}, {"at": "q = (0, 0, 1/2)", "percent_of_zone": 25.0, "modes_as_cm-1_and_gruneisen_parameter": [[65, 3.7], [65, 3.7], [119, -1.4], [119, -1.4], [138, -4.0], [138, 0.1], [138, 0.1], [171, 2.7], [207, 2.11], [229, -0.7], [238, 2.1], [266, 1.97], [266, 1.97], [272, 3.85], [272, 3.85], [282, -0.57], [308, 1.77], [308, 1.77], [314, 0.9], [318, 0.93], [318, 0.93], [341, 0.0], [351, 0.72], [353, 0.38], [353, 0.38], [432, 0.79], [434, 0.91], [519, 0.78], [794, 1.05], [794, 1.05], [803, 1.22], [850, 0.99], [850, 0.99], [911, 0.96], [919, 0.99], [983, 0.93]]}, {"at": "q = (1/2, 1/2, 1/2)", "percent_of_zone": 25.0, "modes_as_cm-1_and_gruneisen_parameter": [[127, 0.8], [127, 0.8], [150, -0.3], [150, -0.3], [176, 0.86], [176, 0.86], [183, 2.37], [183, 2.37], [199, 1.23], [199, 1.23], [240, 2.14], [240, 2.14], [240, 2.45], [240, 2.45], [252, 2.03], [252, 2.03], [269, 1.85], [269, 1.85], [315, -0.07], [315, -0.07], [332, -0.11], [332, -0.11], [394, 0.41], [394, 0.41], [424, 0.73], [424, 0.73], [469, 1.16], [469, 1.16], [789, 1.13], [789, 1.13], [811, 1.11], [811, 1.11], [915, 0.99], [915, 0.99], [941, 0.96], [941, 0.96]]}]}, "measured": ["The measured bulk modulus is 178 ± 9 GPa, compressed in silicone oil, at room temperature, by x-ray diffraction under pressure, on a powder (Errandonea et al., arXiv:0905.1206, 2009).", "Measured: bulk modulus 178 GPa (zircon, 300 K, high-pressure powder XRD).", "Measured: density 3600 kg/m³.", "Measured: linear thermal expansion coefficient 3.9 10⁻⁶/K (zircon, along a, 293 to 1473 K, high-temperature XRD).", "Measured: linear thermal expansion coefficient 12.95 10⁻⁶/K (zircon, along c, 293 to 1473 K, high-temperature XRD).", "Measured: linear thermal expansion coefficient 4.05 10⁻⁶/K (zircon, along a, 293 to 1473 K, high-temperature XRD).", "Measured: volume 11.79 Å³/atom (296 K, diffraction).", "Measured: volume 11.72 Å³/atom (diffraction)."], "ground_state": {"method": "r²SCAN", "program": "dft", "energy_above_hull_meV_per_atom": 0, "magnetic_order": "none"}, "notes_on_the_results": {"notes": ["As a check, a set that samples the zone more coarsely (one special wavevector, in a supercell of 24 atoms) gives a mean coefficient of 5.5 × 10⁻⁶/K and a mean Grüneisen parameter of 1.02. Along an axis the two sets' coefficients differ by up to 0.3 × 10⁻⁶/K. Both sets were chosen from the lattice alone, since none of the learned potentials could guide the choice.", "By 1300 K its length along an axis has changed by over 1.7%, beyond which this first-order theory isn't trusted. At face value, and if the crystal stays solid, its mean coefficient is 7.5 × 10⁻⁶/K at 1300 K, which isn't counted as a result.", "In the coarser set of wavevectors, the Grüneisen parameters of the groups of modes differ by up to 0.10, and their mean frequencies by up to 2%.", "Modes with a negative Grüneisen parameter cancel 13% of what the rest adds to the mean coefficient. In the coarser set that share is 19%.", "In DFT the crystal has no imaginary mode at the wavevectors that were calculated for these numbers, at the volume that it has at rest. But in the learned potentials PET-OMAD, PET-MAD and PET-OMat, which relax the structure in place of DFT, the crystal has imaginary modes of 66i, 61i and 68i cm⁻¹ at rest or under a slight strain. None of the distortions that DFT tried, frozen in with nothing relaxed, lowers its energy noticeably. If it has a very soft mode after all, so few wavevectors miss what that adds.", "A separate calculation of its harmonic spectrum, by frozen waves, found no imaginary mode at its own wavevectors."]}, "run_times": {"this_property": ["The learned potential PET-OMAD, relaxation, and quasi-harmonic phonons in supercells (12-atom unit cell): 1.7 min on 4 vCPUs (Intel Xeon).", "The learned potential PET-MAD, relaxation, and quasi-harmonic phonons in supercells (12-atom unit cell): 1.9 min on 4 vCPUs (Intel Xeon).", "The learned potential PET-OMat, relaxation, and quasi-harmonic phonons in supercells (12-atom unit cell): 1.7 min on 4 vCPUs (Intel Xeon).", "The learned potential PET-MAD, search for soft phonons and shears in small supercells, with nothing relaxed (12-atom unit cell, 4 irreducible q-points): 31 s on 4 vCPUs (Intel Xeon).", "The learned potential PET-OMat, search for soft phonons and shears in small supercells, with nothing relaxed (12-atom unit cell, 4 irreducible q-points): 25 s on 4 vCPUs (Intel Xeon).", "r²SCAN single point, 17 runs (12 atoms): from 7 s (192 k-points) to 14 s (256 k-points) on 4 vCPUs (AMD EPYC), summing to 2.5 min.", "r²SCAN single point, 95 runs: from 8 s (24 atoms, 60 k-points) to 36 s (48 atoms, 32 k-points) on 16 vCPUs (AMD EPYC), summing to 31 min.", "Together these used 8.8 vCPU-hours."]}}